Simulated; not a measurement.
{"formula": "CrCo3P4", "space_group": "Pm", "property": "plasma frequency and Fermi velocity", "method": {"name": "r²SCAN", "program": "The DFT code and BoltzTraP2 26.3.1", "known_error": "In our tests on 28 metals, its plasma frequencies missed the measured ones by 13% in the median and were mostly too high, most of all in the magnets Fe and FeSn, at 1.7 and 2.6 times the measured."}, "notes": ["BoltzTraP2 interpolated the bands from 848 irreducible k-points. The sums over the Fermi surface are at 300 K, without spin–orbit coupling. The plasma frequency is Drude's, unscreened. All electrons are taken to have one mean free path λ, which isn't calculated. Correlations that make electrons heavier are left out.", "These are the figures of the magnetic order that is given, and can change much with that order.", "The remaining notes are on the crystal's structure and ground state.", "r²SCAN puts the magnetic metals Cr, Fe and Co too low in energy beside many of their compounds, so one that has been made can seem unstable, most of all where that element is among its competing phases."], "caution": "The crystal's structure or ground state is in some doubt; see the notes after the results.", "values": {"plasma_frequency_eV": 1.59, "rms_fermi_velocity_1e5_m_per_s": 2.0, "resistivity_times_mean_free_path_1e-16_ohm_m2": 43.6, "lowest_plasma_frequency_eV": 0.98, "highest_plasma_frequency_eV": 2.2, "resistivity_times_mean_free_path_along_best_axis_1e-16_ohm_m2": 24.6, "resistivity_times_mean_free_path_along_worst_axis_1e-16_ohm_m2": 100}, "structure": {"cell": {"a": 5.082, "b": 3.19, "c": 5.669, "beta": 90.32}, "sites": [["Cr", "1a", 0, 0, 0], ["Co", "1a", 0.4966, 0, 0.1077], ["Co", "1b", 0.4976, 0.5, 0.5134], ["Co", "1b", 0.9989, 0.5, 0.6007], ["P", "1a", 0.182, 0, 0.3796], ["P", "1a", 0.6908, 0, 0.7262], ["P", "1b", 0.3072, 0.5, 0.8812], ["P", "1b", 0.7997, 0.5, 0.2341]], "relaxed_in": "r²SCAN", "starting_structure": "a calculated one, made by putting other elements into a structure from the Materials Project or the Crystallography Open Database and relaxing it with the learned potential PET-OMat"}, "ground_state": {"method": "r²SCAN", "program": "dft", "energy_above_hull_meV_per_atom": 21, "magnetic_order": "antiferromagnetic"}, "notes_on_the_results": {"notes": ["The plasma frequency is 2.20 eV along b, 1.32 at 7° from c and 0.98 at 7° from the normal to the bc plane, with a root mean square of 1.59. On their own k-mesh, these sums have 0.28 states per eV and atom at the Fermi level.", "The resistivity times λ is 24.6 × 10⁻¹⁶ Ω m² along b, 54.9 at 8° from the normal to the ab plane and 100 at 8° from a, with a harmonic mean of 43.6.", "The remaining notes are on the crystal's structure and ground state.", "Only some starts reach its moments, and DFT often gives such a metal moments that the real one lacks, so this one's may not be real."]}, "run_times": {"this_property": ["r²SCAN single point with band energies, 6 runs (16 atoms, 500 k-points, spin-polarised): from 86 s (bands at 113 k-points) to 2.4 min (bands at 320 k-points) on 16 vCPUs (AMD EPYC), summing to 12 min.", "BoltzTraP2, band interpolation and Boltzmann transport, 3 runs (16 atoms): from 5 s (10 bands, 113 irreducible k-points) to 7 s (12 bands, 848 irreducible k-points) on 4 vCPUs (AMD EPYC), summing to 17 s.", "Together these used 3.2 vCPU-hours."]}}